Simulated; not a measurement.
{"formula": "Ca8PdZn2", "space_group": "C2/m", "property": "electric field gradients and quadrupole couplings", "method": {"name": "r²SCAN", "program": "our DFT code", "known_error": "In our tests on 74 crystals, none a known magnet or with a U, 83 quadrupole couplings lay typically 10% from the measured ones, but small ones can be far off, and in four salts with nearly degenerate d orbitals Fe's Mössbauer splittings were mostly 1.6 to 3 times too large."}, "notes": ["The gradients are for atoms at rest. Vzz is the tensor's principal value of largest size. A coupling is the size of eQVzz/h, for the isotope's tabulated quadrupole moment Q (Stone, IAEA, INDC(NDS)-0833, 2021). A site's number counts its element's sites in the structure's order.", "The gradient at Pd is what is left of large parts that cancel. In our repeats of gradients over 0.3 × 10²¹ V/m² that passed our other checks, our DFT code's and VASP's sizes differed by over a quarter at 3 of 36 sites of Pd and 12 of 55 of Pt.", "The gradients are those of the magnetic state, whose order, uneven filling of the orbitals or slight distortion can give a site a gradient or an asymmetry that the structure's symmetry forbids. Where it makes a site's atoms differ, the largest is given. An NQR line leaves out the hyperfine field of that order, which would split it."], "caution": "Some of these results are doubtful; see the notes after them.", "structure": {"cell": {"a": 18.747, "b": 5.304, "c": 7.183, "beta": 106.89}, "sites": [["Ca", "4i", 0.092, 0, 0.4296], ["Ca", "4i", 0.1607, 0, 0.9656], ["Ca", "4i", 0.2915, 0, 0.685], ["Ca", "4i", 0.4688, 0, 0.2023], ["Pd", "2a", 0, 0, 0], ["Zn", "4i", 0.315, 0, 0.282]], "relaxed_in": "r²SCAN", "starting_structure": "a calculated one from the Alexandria database"}, "values": {"sites": {"Ca1": {"Vzz_1e21_V_per_m2": -1.86, "asymmetry": 0.51, "isotope": "43Ca", "quadrupole_coupling_size_MHz": 1.83, "highest_NQR_line_MHz": 0.382}, "Ca2": {"Vzz_1e21_V_per_m2": -1.01, "asymmetry": 0.12, "isotope": "43Ca", "quadrupole_coupling_size_MHz": 0.998, "highest_NQR_line_MHz": 0.214}, "Ca3": {"Vzz_1e21_V_per_m2": 0.41, "asymmetry": 0.52, "isotope": "43Ca", "quadrupole_coupling_size_MHz": 0.408, "highest_NQR_line_MHz": 0.085}, "Ca4": {"Vzz_1e21_V_per_m2": 1.07, "asymmetry": 0.11, "isotope": "43Ca", "quadrupole_coupling_size_MHz": 1.06, "highest_NQR_line_MHz": 0.226}, "Pd": {"Vzz_1e21_V_per_m2": 0.51, "asymmetry": 0.97, "isotope": "105Pd", "quadrupole_coupling_size_MHz": 8.13, "highest_NQR_line_MHz": 2.16}, "Zn": {"Vzz_1e21_V_per_m2": -2.59, "asymmetry": 0.5, "Vzz_axis": "along b", "isotope": "67Zn", "quadrupole_coupling_size_MHz": 7.65, "highest_NQR_line_MHz": 2.2}}}, "ground_state": {"method": "r²SCAN", "program": "our DFT code", "energy_above_hull_meV_per_atom": 53, "magnetic_order": "ferromagnetic", "kind_of_order_is_decided_in_this_method": false}, "notes_on_the_results": {"notes": ["At Zn, a coarser mesh of k-points changes the gradient by 6%.", "At Ca1, Ca2, Ca3, Ca4 and Pd, a coarser mesh of k-points may change the gradient by up to a quarter, or by 0.04 × 10²¹ V/m² where it is small.", "Where the asymmetry is near 1, Vzz's sign and axis say little.", "The remaining notes are on the crystal's structure and ground state.", "The magnetic order is undecided, since no order with opposed spins was tried. DFT often gives a metal weak moments that the real one lacks, so this one's may not be real."]}, "run_times": {"this_property": ["Our DFT code, r²SCAN single point with electric field gradients, 2 runs (11 atoms, spin-polarised): 2.2 min (280 k-points) and 3.0 min (576 k-points) on 16 vCPUs (AMD EPYC)."]}}